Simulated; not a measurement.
{"formula": "TiCl4", "space_group": "P2_1/c", "property": "relaxed structure and ground state", "method": {"name": "LAK", "program": "VASP 6.6.1", "in_general": "The crystal is relaxed with density functional theory in VASP, a plane-wave PAW code, using LAK, a meta-GGA functional, with spin. DFT starts from a learned potential's guess (PET-MAD or PET-OMat) where that lies near the starting structure, and from the starting structure too where the guess goes far. A few collinear magnetic orders are tried wherever a moment survives, and the relaxation keeps the starting symmetry unless such an order lowers it. All this is at 0 K, for perfectly ordered crystals, without zero-point energy, spin–orbit coupling, a Hubbard U or long-range dispersion forces. VASP gives the energies, forces and stresses, and our own optimiser moves the atoms and the cell, with the stress corrected for the finite cutoff."}, "structure": {"cell": {"a": 9.574, "b": 6.398, "c": 9.587, "beta": 102.01}, "sites": [["Ti", "4e", 0.2491, 0.0799, 0.3679], ["Cl", "4e", 0.0654, 0.0778, 0.1892], ["Cl", "4e", 0.1917, 0.5809, 0.0489], ["Cl", "4e", 0.3108, 0.0981, 0.9262], ["Cl", "4e", 0.4265, 0.5823, 0.8033]], "relaxed_in": "LAK", "starting_structure": "a measured one from the Crystallography Open Database", "before_relaxation": {"space_group": "P2_1/c", "cell": {"a": 9.67, "b": 6.474, "c": 9.682, "beta": 102.17}, "sites": [["Ti", "4e", 0.2491, 0.0767, 0.3667], ["Cl", "4e", 0.0686, 0.0749, 0.1911], ["Cl", "4e", 0.1932, 0.5797, 0.0447], ["Cl", "4e", 0.3102, 0.1077, 0.9235], ["Cl", "4e", 0.4228, 0.5833, 0.8043]]}}, "values": {"volume_Å3_per_atom": 28.72, "density_g_per_cm3": 2.19, "formation_energy_eV_per_atom": -1.928, "band_gap_eV": 3.69, "least_direct_gap_eV": 3.71, "magnetic_order": "none"}, "measured": ["Measured at 150 K: a = 9.670 Å, b = 6.474 Å, c = 9.682 Å and β = 102.17° (Dawson et al., Acta Crystallographica E, 2002; COD 2201249). The relaxed volume is 3.1% smaller. In the measured cell, the relaxed fractional coordinates put every atom within 0.07 Å of its measured place."], "notes_on_the_results": {"notes": ["Relaxed TiCl₄: space group P2_1/c, 20 atoms in the primitive cell, 28.72 Å³ per atom, 2.19 g/cm³", "Neighbours: Ti has 4 Cl (3 at 2.18 and 1 at 2.19 Å) [TiCl₄ tetrahedron]. Cl1 has 1 Ti at 2.18 Å. Cl2 has 1 Ti at 2.18 Å. Cl3 has 1 Ti at 2.18 Å. Cl4 has 1 Ti at 2.19 Å.", "The strongest bonds, judged by their lengths, form separate TiCl₄ groups, and the shortest contact between those is Cl–Cl at 3.66 Å.", "Formation energy: −1.928 eV per atom, from ω-Ti (space group P6/mmm, ferrimagnetic in LAK, unlike the real metal; LAK puts this form 16 meV per atom lower than hcp Ti) and Cl₂ molecules.", "Magnetism: no moments survive from a start with parallel spins.", "Band gap (LAK): 3.69 eV, indirect, from a point near k = (0.38, 0, 0.23) to the zone-boundary point k = (0, 0.5, 0.5). The least direct gap is 3.71 eV, at a point near k = (0, 0.43, 0). Here k is in the reciprocal axes of the conventional cell."]}, "run_times": {"this_calculation": ["VASP, LAK single point (20 atoms, 12 k-points, spin-polarised, light settings): 10 min on 4 vCPUs (AMD EPYC).", "The learned potential PET-OMat, finite-difference Hessian to precondition DFT's relaxation, 2 runs (20 atoms): 12 to 14 s each on 4 vCPUs (AMD EPYC).", "VASP, LAK relaxation, 2 runs (20 atoms): 9.7 min (40 k-points, 3 steps) and 12 min (12 k-points, 10 steps) on 16 vCPUs (AMD EPYC).", "VASP, LAK single point with band energies (20 atoms, 18 k-points, bands at 148 k-points): 19 min on 16 vCPUs (AMD EPYC).", "Together these used 12 vCPU-hours."]}}